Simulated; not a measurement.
{"formula": "Ce4AmN5", "space_group": "I4/mmm", "property": "relaxed structure and formation energy", "method": {"name": "r²SCAN", "program": "dft", "known_error": "On compounds of Pa to Cm in our tests, with or without rVV10, it missed over 50 measured formation enthalpies by 0.07 to 0.08 eV per atom and 147 volumes by 2.2% on average."}, "notes": ["DFT took every step of the relaxation. No distortion of lower symmetry was looked for, except any that an order of spins or orbitals brings, so the crystal may be unstable against one.", "The values with spin–orbit coupling rest on a further run, with no atom moved and the spins started along c. All the others leave it out. With Pa to Cm we haven't tested the coupling's effect on the formation energy against measurement, and it can differ much between functionals and between programs.", "The hull is built from a list of measured and predicted phases of these elements, in the same method. Most of those were relaxed by a learned potential and then loosely by DFT, which in a few left the potential's cell as it was.", "In our tests the cohesive energies of Th to Cm missed by up to 1 eV per atom.", "The density takes Am's mass number as 243.", "The states at the Fermi level are averaged over about 0.1 eV.", "A label such as Ce1 counts that element's sites, in the structure's order.", "The formation energy is relative to fcc Ce, distorted double hcp Am (antiferromagnetic in r²SCAN, unlike the real metal) and N₂ molecules.", "Our list of phases has no other structure of this formula, so none was compared.", "Nearly all the compounds of Am from which the hull is built are copies of like elements' compounds, so a missing competing phase is likelier than usual.", "r²SCAN leaves the 4f electron of trivalent Ce at the Fermi level, which can make an insulator a metal. A partly filled 4f shell has several states in r²SCAN, and a calculation can end in one that is up to 0.1 eV per atom above the lowest.", "A partly filled 5f shell has several states in r²SCAN, and a calculation can end in one that is up to 0.1 eV per atom above the lowest, with another gap and another ranking of the magnetic orders. In our tests, r²SCAN's volumes for metals with moments on americium ran from 4 to 15% too large. In our tests against measurement, r²SCAN bound trivalent americium too weakly, by about 0.8 eV for each Am atom, and tetravalent by 0.4. So it can make americium divalent where it really isn't.", "The moments on americium are the spins alone, without the orbital moment. In trivalent americium, the usual kind, the orbital moment cancels the spin, so americium may really have no moment.", "Americium has no stable isotope, so this crystal is radioactive.", "DFT can miss strong correlation in the 5f bands of americium, so the real states at the Fermi level may be quite different.", "r²SCAN can give a metal moments that are too large, or that the real one lacks, and can choose the wrong order.", "The moment on Ce is the spin alone, without the orbital moment, which opposes the spin and is usually larger."], "caution": "Some of these results are doubtful; see the notes after them.", "structure": {"cell": {"a": 3.581, "c": 25.331}, "sites": [["Ce", "4e", 0, 0, 0.1995], ["Ce", "4e", 0, 0, 0.4015], ["Am", "2a", 0, 0, 0], ["N", "2b", 0, 0, 0.5], ["N", "4e", 0, 0, 0.1011], ["N", "4e", 0, 0, 0.3008]], "relaxed_in": "r²SCAN", "before_relaxation": {"source": "a guess, made by putting other elements into another crystal's structure, with its cell estimated from like compounds, by learned potentials and a fit to DFT's volumes", "space_group": "I4/mmm", "cell": {"a": 3.552, "c": 25.182}, "sites": [["Ce", "4e", 0, 0, 0.1999], ["Ce", "4e", 0, 0, 0.4006], ["Am", "2a", 0, 0, 0], ["N", "2b", 0, 0, 0.5], ["N", "4e", 0, 0, 0.0987], ["N", "4e", 0, 0, 0.3003]]}}, "values": {"formation_energy_eV_per_atom": -1.619, "energy_above_hull_meV_per_atom": 2, "cohesive_energy_eV_per_atom": 5.83, "band_gap_eV": 0.0, "states_at_fermi_level_per_eV_per_atom": 0.82, "unenhanced_sommerfeld_coefficient_mJ_per_K2_per_mol_of_atoms": 1.94, "density_g_per_cm3": 8.93, "volume_Å3_per_atom": 16.24, "magnetic_order": "ferromagnetic", "kind_of_order_is_decided_in_this_method": false, "net_moment_μB_per_formula_unit": 8.92, "formation_energy_with_spin_orbit_eV_per_atom": -1.641, "band_gap_with_spin_orbit_eV": 0.0, "states_at_fermi_level_with_spin_orbit_per_eV_per_atom": 0.89, "dimensions_of_bonding": 3, "is_polar": false, "nearest_neighbours_Å": {"Ce–N": 2.49, "Am–N": 2.53}, "neighbours": {"Ce1": "6 N (1 at 2.49, 4 at 2.53 and 1 at 2.57 Å) and 12 Ce (4 at 3.58 and 8 at 3.60 Å) [CeN₆ octahedron]", "Ce2": "6 N (1 at 2.50, 4 at 2.53 and 1 at 2.55 Å), 4 Am at 3.56 Å and 8 Ce (4 at 3.58 and 4 at 3.60 Å) [CeN₆ octahedron]", "Am": "6 N (4 at 2.53 and 2 at 2.56 Å) and 8 Ce at 3.56 Å [AmN₆ octahedron]", "N1": "2 Ce at 2.50 Å and 4 Am at 2.53 Å", "N2": "5 Ce (1 at 2.49 and 4 at 2.53 Å) and 1 Am at 2.56 Å", "N3": "6 Ce (4 at 2.53, 1 at 2.55 and 1 at 2.57 Å)"}, "shortest_distances_of_other_pairs_Å": {"Am–Am": 3.58}, "lowest_mixture_of_other_formulas": [{"formula": "CeN", "space_group": "Fm-3m", "share_of_atoms": 0.6, "formation_energy_eV_per_atom": -1.7, "structure_is_from": "the Materials Project"}, {"formula": "CeAmN2", "space_group": "R-3m", "share_of_atoms": 0.4, "formation_energy_eV_per_atom": -1.504, "structure_is_by_analogy": true}], "energy_above_that_mixture_meV_per_atom": 2}, "notes_on_the_results": {"notes": ["Through its 6 N, Ce1 shares edges with 12 Ce, and corners with 5 Ce (Ce–N–Ce 180°) and 1 Am. Through its 6 N, Ce2 shares edges with 8 Ce and 4 Am, and corners with 6 Ce (Ce–N–Ce 177 to 180°). Through its 6 N, Am shares edges with 8 Ce and 4 Am, and corners with 2 Ce and 4 Am (Am–N–Am 180°).", "The relaxed crystal is itself among the listed phases, one built by analogy with a form of Ce₄PuN₅.", "The magnetic order is undecided, since the lowest states are too close to rank with confidence."]}, "run_times": {"relaxation_and_ground_state": ["r²SCAN single point, 15 runs (spin-polarised): from 38 s (10 atoms, 81 k-points) to 3.4 min (20 atoms, 100 k-points, light settings) on 4 vCPUs (Intel Xeon), summing to 29 min.", "r²SCAN single point, 15 runs (spin-polarised): from 19 s (20 atoms, 100 k-points, light settings) to 14 min (20 atoms, 800 k-points) on 16 vCPUs, summing to 34 min.", "r²SCAN single point (40 atoms, 400 k-points, spin-polarised): 9.3 min on 32 vCPUs (Intel Xeon).", "r²SCAN relaxation, 2 runs (spin-polarised): 41 s (10 atoms, 256 k-points, 7 steps) and 14 min (40 atoms, 90 k-points, 6 steps) on 16 vCPUs.", "r²SCAN single point with band energies (10 atoms, 1,600 k-points, bands at 151 k-points, spin-polarised): 1.9 min on 16 vCPUs (Intel Xeon).", "r²SCAN single point with density of states (10 atoms, 144 k-points, 1,152-point k-mesh for the density of states, spin-polarised): 43 s on 16 vCPUs (Intel Xeon).", "r²SCAN+SOC single point with density of states (10 atoms, 144 k-points, 1,152-point k-mesh for the density of states): 3.2 min on 16 vCPUs (Intel Xeon).", "Together these used 21 vCPU-hours."]}}